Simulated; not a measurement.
{"formula": "WCoIr2", "space_group": "Amm2", "property": "Bader charges", "method": {"name": "r²SCAN, with Bader's analysis of the density", "program": "our DFT code", "known_error": "In our tests on over 100 crystals, our DFT code's and VASP's mean charges of an element differed by 0.01 e in the median, and by about 0.3 e at most, in perchlorates, where our DFT code's match a calculation with all the electrons."}, "notes": ["Sites are numbered by element in the order of the structure's list, and are given only where an element's atoms differ by 0.05 e or more.", "A Bader charge is not an oxidation state: in a salt it's usually smaller, and in an alloy it also counts how the atoms share the space.", "Our own script averages the atoms' charges, and gives any maximum of the density on a bond between two like atoms of a non-metal or metalloid to those atoms.", "Electrons between the atoms, as in an electride, count as an atom's unless the density has a maximum there.", "The values leave out spin–orbit coupling.", "The remaining notes are on the crystal's structure and ground state.", "r²SCAN puts the magnetic metals Cr, Fe and Co too low in energy beside many of their compounds, so one that has been made can seem unstable, most of all where that element is among its competing phases.", "r²SCAN can give a metal moments that are too large, or that the real one lacks, and can choose the wrong order."], "structure": {"cell": {"a": 4.315, "b": 5.438, "c": 9.352}, "sites": [["W", "2a", 0, 0, 0], ["W", "2b", 0.5, 0, 0.3301], ["Co", "4d", 0, 0.2468, 0.2488], ["Ir", "2a", 0, 0, 0.4978], ["Ir", "2b", 0.5, 0, 0.8337], ["Ir", "4e", 0.5, 0.2498, 0.5896]], "relaxed_in": "r²SCAN", "starting_structure": "a calculated one from the Open Quantum Materials Database"}, "values": {"mean_charges_e": {"W": 1.18, "Co": 0.17, "Ir": -0.67}, "charges_of_unlike_sites_e": {"Ir1": -0.73, "Ir2": -0.74, "Ir3": -0.62}, "mean_basin_volumes_Å3": {"W": 12.5, "Co": 10.5, "Ir": 15.9}}, "ground_state": {"method": "r²SCAN", "program": "our DFT code", "energy_above_hull_meV_per_atom": 36, "magnetic_order": "antiferromagnetic"}, "run_times": {"this_property": ["Our DFT code, r²SCAN single point with Bader charges (16 atoms, 432 k-points, spin-polarised): 61 s on 16 vCPUs (AMD EPYC)."]}}